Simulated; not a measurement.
{"formula": "BaAu2Ga", "space_group": "Pnma", "property": "electric field gradients and quadrupole couplings", "method": {"name": "r²SCAN", "program": "dft", "known_error": "These runs use's own PAW data, which differ from the ground state's."}, "notes": ["The gradients are for atoms at rest. Vzz is the tensor's principal value of largest size. A coupling is the size of eQVzz/h, for the isotope's tabulated quadrupole moment Q (Stone, IAEA, INDC(NDS)-0833, 2021).", "Spin–orbit coupling is left out, which can move the gradients at and beside Au. In our tests it moved some heavy elements' by next to nothing, and Bi's in Bi₂Se₃ by over half."], "caution": "Some of these results are doubtful; see the notes after them.", "values": {"sites": {"Ba": {"Vzz_1e21_V_per_m2": 7.54, "asymmetry": 0.91, "isotope": "137Ba", "quadrupole_coupling_size_MHz": 43.0, "highest_NQR_line_MHz": 24.3}, "Au": {"Vzz_1e21_V_per_m2": -31.5, "asymmetry": 0.7, "Vzz_axis": "towards a neighbouring Ga", "isotope": "197Au", "quadrupole_coupling_size_MHz": 416, "highest_NQR_line_MHz": 224}, "Ga": {"Vzz_1e21_V_per_m2": 6.08, "asymmetry": 0.23, "isotope": "69Ga", "quadrupole_coupling_size_MHz": 25.1, "highest_NQR_line_MHz": 12.7}}}, "structure": {"cell": {"a": 8.476, "b": 7.105, "c": 6.468}, "sites": [["Ba", "4c", 0.0219, 0.25, 0.1534], ["Au", "8d", 0.1804, 0.0546, 0.5801], ["Ga", "4c", 0.3601, 0.25, 0.8568]], "relaxed_in": "r²SCAN", "starting_structure": "a guess, made by putting other elements into a known structure and scaling its cell"}, "ground_state": {"method": "r²SCAN", "program": "dft", "energy_above_hull_meV_per_atom": 66, "magnetic_order": "none"}, "notes_on_the_results": {"notes": ["By Löwdin's projections in the DFT code, Au's d orbitals hold 9.65 electrons, and dxy + dx²−y² − (dxz + dyz)/2 − dz² is +0.06, with z along the axis of Vzz. These counts move charge from anions to cations, so they compare only between sites with like neighbours, and to about 0.03 electron. A positive imbalance makes Vzz more positive, but uneven p orbitals, which aren't counted, often outweigh it.", "The gradient at Au is less sure than the known error says. Those of linear gold(I) were 11 to 38% too small, and those of square-planar gold(III) up to 1.9 mm/s off, most of all where the measured one is near zero.", "At Ba and Ga, a coarser mesh of k-points may change the gradient by up to a quarter, or by 0.04 × 10²¹ V/m² where it is small.", "Where the asymmetry is near 1, Vzz's sign and axis say little."]}, "run_times": {"this_property": ["r²SCAN single point with electric field gradients (16 atoms, 480 k-points): 3.9 min on 4 vCPUs (Intel Xeon).", "r²SCAN single point with electric field gradients on a coarser k-mesh as a check (16 atoms, 240 k-points): 66 s on 4 vCPUs (Intel Xeon).", "r²SCAN single point (16 atoms, 240 k-points): 35 s on 16 vCPUs (Intel Xeon).", "Together these used 29 vCPU-minutes."]}}